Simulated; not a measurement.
{"formula": "BaSrCa4", "space_group": "P2/m", "property": "plasma frequency and Fermi velocity", "method": {"name": "r²SCAN", "program": "The DFT code and BoltzTraP2 26.3.1", "known_error": "In our tests on 28 metals, its plasma frequencies missed the measured ones by 13% in the median and were mostly too high, most of all in the magnets Fe and FeSn, at 1.7 and 2.6 times the measured."}, "notes": ["BoltzTraP2 interpolated the bands from 5734 irreducible k-points. The sums over the Fermi surface are at 300 K, without spin–orbit coupling. The plasma frequency is Drude's, unscreened. All electrons are taken to have one mean free path λ, which isn't calculated. Correlations that make electrons heavier are left out.", "These are the figures of the magnetic order that is given, and can change much with that order."], "caution": "The crystal's structure or ground state is in some doubt; see the notes after the results.", "structure": {"cell": {"a": 3.969, "b": 6.485, "c": 11.357, "beta": 88.33}, "sites": [["Ba", "1a", 0, 0, 0], ["Sr", "1f", 0, 0.5, 0.5], ["Ca", "2m", 0.332, 0, 0.6629], ["Ca", "2n", 0.3798, 0.5, 0.1729]], "relaxed_in": "r²SCAN", "starting_structure": "a calculated one from the Alexandria database"}, "values": {"plasma_frequency_eV": 1.26, "rms_fermi_velocity_1e5_m_per_s": 1.92, "resistivity_times_mean_free_path_1e-16_ohm_m2": 67.7, "lowest_plasma_frequency_eV": 1.12, "highest_plasma_frequency_eV": 1.4, "resistivity_times_mean_free_path_along_best_axis_1e-16_ohm_m2": 58.0, "resistivity_times_mean_free_path_along_worst_axis_1e-16_ohm_m2": 83.2}, "ground_state": {"method": "r²SCAN", "program": "dft", "energy_above_hull_meV_per_atom": 41, "magnetic_order": "antiferromagnetic"}, "notes_on_the_results": {"notes": ["The plasma frequency is 1.40 eV at 6° from [101], 1.24 along b and 1.12 at 25° from the normal to the bc plane, with a root mean square of 1.26. On their own k-mesh, these sums have 0.80 states per eV and atom at the Fermi level.", "The resistivity times λ is 58.0 × 10⁻¹⁶ Ω m² at 11° from [101], 66.4 along b and 83.2 at 30° from the normal to the bc plane, with a harmonic mean of 67.7.", "The remaining notes are on the crystal's structure and ground state.", "The crystal lies 41 meV per atom above another structure of this formula, one from Alexandria in space group F-43m.", "Only some starts reach its moments, and DFT often gives such a metal moments that the real one lacks, so this one's may not be real."]}, "run_times": {"this_property": ["r²SCAN single point with band energies, 17 runs (12 atoms, 180 k-points, spin-polarised): from 96 s (bands at 39 k-points) to 5.5 min (bands at 976 k-points) on 16 vCPUs (Intel Xeon), summing to 56 min.", "BoltzTraP2, band interpolation and Boltzmann transport, 5 runs (12 atoms, 26 bands): from 4 s (270 irreducible k-points) to 31 s (1,953 irreducible k-points) on 4 vCPUs (AMD EPYC), summing to 55 s.", "BoltzTraP2, band interpolation and Boltzmann transport (12 atoms, 26 bands, 5,734 irreducible k-points): 2.0 min on 32 vCPUs (AMD EPYC).", "Together these used 16 vCPU-hours."]}}